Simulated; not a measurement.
{"formula": "Cu2BeGeS4", "space_group": "I-42m", "property": "surface energy and band edges", "of": {"face": "(0 0 1)", "termination": "half a plane of Cu, with 2 S at 1.39 Å beneath it as cut"}, "method": {"name": "r²SCAN on a slab, with HSE06 for the band edges that are marked so", "program": "dft", "known_error": "In our tests on ten faces, ionisation energies were on average 0.4 eV off in HSE06 and 0.8 in r²SCAN, and up to 1.1 and 1.7 too low (MgO), and seven faces' affinities 0.3 and 0.4 eV off on average, and up to 0.9 and 1.2; the surface energy is untested."}, "notes": ["The cut leaves half of one plane on each side, and a face that ends in a whole plane can have very different values.", "The cut breaks 15.5 Cu–S (2.27 Å) bonds per nm², for the two new faces together.", "The slab is bare and stoichiometric. A learned potential (PET-OMat) chose its cut and starting positions, from which r²SCAN relaxed it, with its middle held. A reconstruction may have been missed.", "The remaining notes are on the crystal's structure and ground state.", "r²SCAN puts Cu's and Ag's filled d levels too high, so such a compound's gap is typically 0.6 to 1.1 eV too narrow, and can close."], "values": {"surface_energy_J_per_m2": 0.65, "ionisation_energy_eV": 4.52, "electron_affinity_eV": 3.82, "ionisation_energy_hse06_eV": 5.03, "electron_affinity_hse06_eV": 3.49, "gap_at_face_eV": 0.69, "tensile_surface_stress_averaged_over_directions_N_per_m": -0.6, "outer_atoms_move_out_from_slab_middle_A": {"Cu": -0.9}}, "structure": {"cell": {"a": 5.072, "c": 10.663}, "sites": [["Cu", "4d", 0, 0.5, 0.25], ["Be", "2a", 0, 0, 0], ["Ge", "2b", 0, 0, 0.5], ["S", "8i", 0.2398, 0.2398, 0.1198]], "relaxed_in": "r²SCAN", "starting_structure": "a calculated one, made by putting other elements into a structure from the Materials Project or the Crystallography Open Database and relaxing it with the learned potential PET-OMat", "slab": {"atoms": 32, "thickness_A": 21.3, "surface_cell": {"a": 5.07, "b": 5.07, "gamma": 90.0}}}, "ground_state": {"method": "r²SCAN", "program": "dft", "energy_above_hull_meV_per_atom": 26, "magnetic_order": "none"}, "run_times": {"this_property": ["The learned potential PET-OMat, first guess at the structure, which DFT may not use (8 atoms): 12 s on 4 vCPUs (AMD EPYC).", "The learned potential PET-OMat, screening and relaxations of candidate slabs, 5 runs (at most 128 atoms): from 53 s (1 face) to 4.9 min (13 faces) on 16 vCPUs (AMD EPYC), summing to 10 min.", "r²SCAN single point, 12 runs (cell with vacuum): from 20 s (32 atoms, 36 k-points) to 5.2 min (80 atoms, 64 k-points) on 16 vCPUs (AMD EPYC), summing to 19 min.", "r²SCAN single point, 10 runs: from 18 s (8 atoms, 250 k-points) to 3.9 min (8 atoms, 2,496 k-points) on 4 vCPUs, summing to 9.8 min.", "r²SCAN relaxation in a fixed cell, 4 runs (cell with vacuum): from 11 s (24 atoms, 25 k-points, 5 steps) to 1.9 min (80 atoms, 10 k-points, 5 steps) on 16 vCPUs (AMD EPYC), summing to 3.2 min.", "r²SCAN single point with band energies, 2 runs (cell with vacuum): 51 s (32 atoms, 36 k-points, bands at 28 k-points) and 3.4 min (80 atoms, 18 k-points, bands at 18 k-points) on 16 vCPUs (AMD EPYC).", "r²SCAN single point with band energies (8 atoms, 147 k-points, bands at 1 k-point): 10 s on 4 vCPUs (AMD EPYC).", "HSE06 single point with band energies (8 atoms, 147 k-points, bands at 1 k-point): 34 s on 16 vCPUs (AMD EPYC).", "HSE06 single point, 2 runs (cell with vacuum): 6.0 min (24 atoms, 16 k-points) and 3.9 h (48 atoms, 8 k-points) on 16 vCPUs (AMD EPYC).", "Together these used 74 vCPU-hours.", "These runs were for 6 cuts of its faces together."]}}